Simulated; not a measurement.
{"formula": "NpNiSi3", "space_group": "I4mm", "property": "Bader charges", "method": {"name": "r²SCAN, with Bader's analysis of the density", "program": "our DFT code", "known_error": "In our tests on over 100 crystals, our DFT code's and VASP's mean charges of an element differed by 0.01 e in the median, and by about 0.3 e at most, in perchlorates, where our DFT code's match a calculation with all the electrons."}, "notes": ["Sites are numbered by element in the order of the structure's list, and are given only where an element's atoms differ by 0.05 e or more.", "A Bader charge is not an oxidation state: in a salt it's usually smaller, and in an alloy it also counts how the atoms share the space.", "Our own script averages the atoms' charges, and gives any maximum of the density on a bond between two like atoms of a non-metal or metalloid to those atoms.", "Electrons between the atoms, as in an electride, count as an atom's unless the density has a maximum there.", "The values leave out spin–orbit coupling.", "The remaining notes are on the crystal's structure and ground state.", "A partly filled 5f shell has several states in r²SCAN, and a calculation can end in one that is up to 0.1 eV per atom above the lowest, with another gap and another ranking of the magnetic orders. In our tests, r²SCAN's volumes for metals with moments on uranium, plutonium or americium ran from 6% too small to 15% too large.", "The ground state's moments on neptunium are the spins alone, without the orbital moments that spin–orbit coupling brings. The real moments on neptunium, and their order, may be quite different, and in many such metals they vanish.", "DFT can miss strong correlation in the 5f bands of neptunium, so the real states at the Fermi level may be quite different.", "r²SCAN can give a metal moments that are too large, or that the real one lacks, and can choose the wrong order."], "caution": "The crystal's structure or ground state is in some doubt; see the notes after the results.", "structure": {"cell": {"a": 4.115, "c": 9.321}, "sites": [["Np", "2a", 0, 0, 0], ["Ni", "2a", 0, 0, 0.3464], ["Si", "2a", 0, 0, 0.5875], ["Si", "4b", 0, 0.5, 0.2422]], "relaxed_in": "r²SCAN", "starting_structure": "a calculated one from the Open Quantum Materials Database"}, "values": {"mean_charges_e": {"Np": 1.42, "Ni": -0.91, "Si": -0.17}, "charges_of_unlike_sites_e": {"Si1": -0.46, "Si2": -0.03}, "mean_basin_volumes_Å3": {"Np": 19.6, "Ni": 14.1, "Si": 15.1}}, "ground_state": {"method": "r²SCAN", "program": "our DFT code", "energy_above_hull_meV_per_atom": 5, "magnetic_order": "ferromagnetic", "kind_of_order_is_decided_in_this_method": false}, "notes_on_the_results": {"notes": ["The remaining notes are on the crystal's structure and ground state.", "The magnetic order is undecided, since an order that lay near or below parallel spins in rougher runs has no final run on this structure.", "A distortion to a lower symmetry strains the crystal by up to 0.3% and shifts atoms by up to 0.03 Å, which is averaged out in the structure that is given."]}, "run_times": {"this_property": ["Our DFT code, r²SCAN single point with Bader charges (10 atoms, 648 k-points, spin-polarised): 2.2 min on 16 vCPUs (Intel Xeon)."]}}